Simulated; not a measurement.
{"formula": "YNi4Al", "space_group": "Cmmm", "property": "phonon-limited electrical resistivity", "method": {"name": "Harmonic phonons and their coupling to the electrons by linear response in r²SCAN, without spin–orbit coupling, and then the Boltzmann equation, whose result our own script scales to the converged plasma energy", "program": "dft", "known_error": "In our tests it gave 0.35 to 1.6 times the measured resistivities of 37 compounds, and typically 0.85 times."}, "notes": ["The mesh of phonons stands for a supercell 12 Å wide. The electrons' smearing of 0.4 eV, with which the phonons were calculated, can hide a weak charge-density wave. For the sums over the Fermi surface, the phonons and their coupling were interpolated onto a much denser mesh.", "The resistivity that is given without an axis is the inverse of the conductivity's mean over directions, the mean free path is a mean too, and the plasma energy a root mean square.", "In our tests on 20 superconductors, λ in r²SCAN was typically 1.5 times the value inferred from experiment."], "caution": "Some of these results are doubtful; see the notes after them.", "values": {"resistivity_300K_microohm_cm": 13, "resistivity_by_axis_300K_microohm_cm": {"a": 13, "b": 14, "c": 12}, "resistivity_rise_300K_percent_per_K": 0.37, "resistivity_77K_microohm_cm": 1.8, "resistivity_of_8nm_wire_along_best_of_three_axes_300K_microohm_cm": 28, "current_weighted_mean_free_path_300K_nm": 11, "drude_lifetime_300K_fs": 24, "electronic_thermal_conductivity_by_wiedemann_franz_300K_W_per_m_K": 56, "plasma_energy_eV": 4.0, "plasma_energy_by_axis_eV": {"a": 3.8, "b": 4.0, "c": 4.1}, "root_mean_square_fermi_speed_1e6_m_per_s": 0.41, "states_of_both_spins_at_fermi_level_per_eV_per_atom": 0.49, "electron_phonon_coupling_lambda": 0.18, "transport_electron_phonon_coupling": 0.19, "phonon_energy_below_which_half_of_the_transport_coupling_lies_meV": 18, "phonon_energy_below_which_half_of_the_resistivity_at_77K_lies_meV": 16}, "structure": {"cell": {"a": 4.975, "b": 8.381, "c": 3.979}, "sites": [["Y", "2a", 0, 0, 0], ["Ni", "4f", 0.25, 0.25, 0.5], ["Ni", "4i", 0, 0.3313, 0], ["Al", "2c", 0.5, 0, 0.5]], "relaxed_in": "r²SCAN", "starting_structure": "a guess, made by putting other elements into another crystal's structure, and relaxing or resizing it with learned potentials"}, "ground_state": {"method": "r²SCAN", "program": "dft", "energy_above_hull_meV_per_atom": 0, "magnetic_order": "none"}, "notes_on_the_results": {"notes": ["In μΩ cm, the resistivity is 1207 times the transport coupling, λ_tr, over the square of the plasma energy in eV, times 0.94 for how fully 300 K excites the phonons, and times 0.95 for the rest: the current favours the states that scatter least, and the bands change within kT of the Fermi level. The rise with temperature and the value at 77 K are by Ziman's formula, which at 77 K lay 10 to 80% above the full Boltzmann equation in our tests.", "The wire is a square one along c, the best of three directions at right angles, whose walls scatter every electron diffusely. Wires in other directions may differ: in our two tests on cubic metals, they gave up to 7% more in NiAl, and about twice as much in ReO₃.", "The mean free path isn't scaled to the converged plasma energy, and its convergence with the mesh for the Fermi surface wasn't checked. With an eighth of the points on the mesh for the Fermi surface, the resistivity comes out 1% higher, and changes by up to 2% along single directions, and the wire's differs by 1%. The full mesh's density of states is within 3% of the converged one. The phonons' own mesh wasn't refined. The phonons were calculated directly at none of the wavevectors that would double the primitive cell, so an instability there could be missed."]}, "run_times": {"this_property": ["r²SCAN single point, 2 runs (6 atoms): 4 s (120 k-points) and 10 s (1,100 k-points) on 4 vCPUs (AMD EPYC).", "r²SCAN relaxation (6 atoms, 504 k-points, 4 steps): 15 s on 4 vCPUs (Intel Xeon).", "r²SCAN DFPT electron–phonon coupling with its ground state, Boltzmann resistivity and Eliashberg equations (6 atoms, 9×9×9 k-mesh, 3×3×3 q-mesh, 22×22×22 fine k- and q-mesh): 16 min on 60 vCPUs (Intel Xeon).", "Together these used 16 vCPU-hours."]}}